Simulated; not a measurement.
{"formula": "SnP2O7", "space_group": "P-1", "property": "refractive index and optical absorption", "method": {"name": "r²SCAN by independent particles, moved to HSE06's gap, without excitons, local fields, phonons or spin–orbit coupling", "program": "dft", "known_error": "In our tests on 54 crystals with direct gaps over 1.2 eV, it missed the refractive index measured below the gap by 3% on average, while Abbe numbers were about a quarter too high, and absorption near the edge was often only half the measured."}, "notes": ["The onsets share the error of HSE06's gap. In our tests on 19 crystals other than halides to which it gave over 6 eV, HSE06 missed the measured gap, mostly an edge of absorption, by 0.65 eV on average, and was usually too narrow.", "The remaining notes are on the crystal's structure and ground state.", "The gap in r²SCAN is typically 20 to 30% too narrow, by our tests."], "values": {"refractive_index_at_long_wavelengths": 1.59, "electronic_permittivity": 2.52, "refractive_index_at_589_nm": 1.6, "refractive_index_at_589_nm_by_polarisation": {"at 29° from c": 1.59, "at 49° from a": 1.6, "at 41° from a": 1.61}, "birefringence_at_long_wavelengths": 0.013, "birefringence_at_589_nm": 0.014, "abbe_number": 72, "onset_of_direct_absorption_at_1_per_μm_eV": 6.97, "onset_above_band_gap_eV": 0.7, "onset_of_direct_absorption_at_10_per_μm_eV": 7.32, "direct_absorption_at_589_nm_per_μm": 0, "efficiency_of_an_ideal_solar_cell_0.5_μm_thick_by_direct_absorption_percent": 0.0}, "structure": {"cell": {"a": 5.116, "b": 6.764, "c": 8.415, "alpha": 68.66, "beta": 88.81, "gamma": 88.8}, "sites": [["Sn", "2i", 0.2419, 0.2104, 0.2312], ["P", "2i", 0.2474, 0.1161, 0.6636], ["P", "2i", 0.2768, 0.4512, 0.8127], ["O", "2i", 0.0356, 0.9407, 0.2842], ["O", "2i", 0.0958, 0.6414, 0.7396], ["O", "2i", 0.1765, 0.2867, 0.9781], ["O", "2i", 0.2857, 0.344, 0.6733], ["O", "2i", 0.3099, 0.1494, 0.4804], ["O", "2i", 0.4372, 0.9623, 0.7866], ["O", "2i", 0.4439, 0.4843, 0.1746]], "relaxed_in": "r²SCAN", "starting_structure": "a calculated one from the Materials Project"}, "ground_state": {"method": "r²SCAN", "program": "dft", "energy_above_hull_meV_per_atom": 0, "magnetic_order": "none"}, "notes_on_the_results": {"notes": ["Every transition is moved up by 1.20 eV, which makes the least direct gap 6.41 eV, as in HSE06. The band gap in HSE06 is 6.27 eV, and without phonons nothing is absorbed between the two.", "The transition across r²SCAN's least direct gap, at Γ, is forbidden or nearly so: its Kane energy 2|p|²/m is under 0.01 eV. The first transition at that point whose mean Kane energy is 1 eV or more lies 1.39 eV higher.", "Direct absorption that is under 1 per μm, but can still matter in a thick piece, begins at the least direct gap of 6.41 eV.", "Some polarisation reaches 1 per μm at 6.90 eV, and at 7.08 eV all of them do, a spread of 0.18 eV. The first polarisation lies at 19° from a and the last nearly perpendicular to the ac plane, 88° apart.", "Up to 13 eV, the mean ε₂, smoothed, has peaks of 1.4 at 7.8 eV and 3.6 at 11.7 eV."]}, "run_times": {"this_property": ["HSE06 single point with band energies (20 atoms, 24 k-points, bands at 4 k-points): 22 s on 16 vCPUs (AMD EPYC).", "r²SCAN single point with independent-particle optics, 2 runs (20 atoms, 60 k-points): 12 s (1 k-point for the optics, 38 empty bands) and 2.5 min (59 empty bands) on 16 vCPUs (AMD EPYC).", "Together these used 50 vCPU-minutes."]}}